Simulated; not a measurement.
{"formula": "La4MgMn3O12", "space_group": "P-1", "property": "Bader charges", "method": {"name": "r²SCAN+U (U = 1.7 eV on Mn), with Bader's analysis of the density", "program": "our DFT code", "known_error": "In our tests on over 100 crystals, our DFT code's and VASP's mean charges of an element differed by 0.01 e in the median, and by about 0.3 e at most, in perchlorates, where our DFT code's match a calculation with all the electrons."}, "notes": ["Sites are numbered by element in the order of the structure's list, and are given only where an element's atoms differ by 0.05 e or more.", "A Bader charge is not an oxidation state: in a salt it's usually smaller, and in an alloy it also counts how the atoms share the space.", "Our own script averages the atoms' charges, and gives any maximum of the density on a bond between two like atoms of a non-metal or metalloid to those atoms.", "Electrons between the atoms, as in an electride, count as an atom's unless the density has a maximum there.", "The remaining notes are on the crystal's structure and ground state.", "r²SCAN+U can choose the wrong magnetic order, or give one to a crystal that really has none."], "caution": "The crystal's structure or ground state is in some doubt; see the notes after the results.", "values": {"mean_charges_e": {"La": 2.15, "Mg": 1.75, "Mn": 1.87, "O": -1.33}, "charges_of_unlike_sites_e": {"O1": -1.36, "O2": -1.3, "O3": -1.37, "O4": -1.3, "O5": -1.37, "O6": -1.28}, "mean_basin_volumes_Å3": {"La": 17.4, "Mg": 4.4, "Mn": 7.1, "O": 12.0}}, "structure": {"cell": {"a": 5.533, "b": 5.519, "c": 7.811, "alpha": 90.22, "beta": 90.02, "gamma": 90.09}, "sites": [["La", "2i", 0.0095, 0.4744, 0.7525], ["La", "2i", 0.4977, 0.9762, 0.7525], ["Mg", "1a", 0, 0, 0], ["Mn", "1b", 0, 0, 0.5], ["Mn", "1e", 0.5, 0.5, 0], ["Mn", "1h", 0.5, 0.5, 0.5], ["O", "2i", 0.0662, 0.9891, 0.2603], ["O", "2i", 0.2269, 0.7194, 0.5394], ["O", "2i", 0.233, 0.7153, 0.9648], ["O", "2i", 0.2805, 0.2244, 0.5388], ["O", "2i", 0.286, 0.2302, 0.9646], ["O", "2i", 0.4282, 0.4898, 0.2548]], "relaxed_in": "r²SCAN+U (U = 1.7 eV on Mn)", "starting_structure": "a guess, made by putting other elements into another crystal's structure, and relaxing or resizing it with learned potentials"}, "ground_state": {"method": "r²SCAN+U", "program": "our DFT code", "energy_above_hull_meV_per_atom": 2, "magnetic_order": "ferromagnetic"}, "notes_on_the_results": {"notes": ["The remaining notes are on the crystal's structure and ground state.", "The crystal comes out as a metal with its U, which suits insulators: a U favours moments, and an order of charges or orbitals that would open a gap can be missed."]}, "run_times": {"this_property": ["Our DFT code, r²SCAN+U single point with Bader charges (20 atoms, 378 k-points, spin-polarised): 2.1 min on 16 vCPUs (AMD EPYC)."]}}